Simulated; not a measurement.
{"formula": "Mn3Si4", "space_group": "I4/mmm", "property": "orbital make-up of the electronic states", "method": {"name": "r²SCAN, with Löwdin's projections of the states", "program": "our DFT code", "known_error": "In our tests on 61 crystals, our DFT code and VASP agreed within 0.05 eV on a centre and 1 point on a share nine times in ten, but another choice of orbitals often changes a share by 10 to 60% of itself, and typically moves a centre by 0.1 eV, or by 0.3 for an early metal's d and 0.7 for a metal's p."}, "notes": ["Our DFT code projects the states on free atoms' orbitals, made orthogonal by Löwdin's method, and our own script averages over energy, so counts and shares are approximate.", "A shell's centre is the mean energy of the middle 80% of its filled states, over all its element's atoms, and its marks are the means around their 10% and 90% points. Its count includes its share of the bonds, so a formally empty shell has one too.", "Energies are from the Fermi level, and states are counted down to −12 eV, or −17 for Si 3p. A shell may have gaps between its marks, so its centre is a mean and needn't be a level. Weight in a distant band can pull a mark far out, and the centre too.", "Densities of states are of both spins, and are converged to about 5%, except beside narrow peaks and in dips. Those at the Fermi level are averaged over about 0.1 eV, so beside a steep edge they take in its tail.", "The rest of the states lies in shells that aren't named, such as most elements' outer s, or in no orbital, as between the atoms. Most metals' empty p shells aren't projected on, so their neighbours' counts and shares take in part of that weight.", "The remaining notes are on the crystal's structure and ground state.", "r²SCAN can give a metal moments that are too large, or that the real one lacks, and can choose the wrong order."], "caution": "The crystal's structure or ground state is in some doubt; see the notes after the results.", "structure": {"cell": {"a": 2.875, "c": 18.379}, "sites": [["Mn", "2a", 0, 0, 0], ["Mn", "4e", 0, 0, 0.1504], ["Si", "4e", 0, 0, 0.2894], ["Si", "4e", 0, 0, 0.4277]], "relaxed_in": "r²SCAN", "starting_structure": "a calculated one from the Alexandria database"}, "values": {"filled_shells": {"Mn 3d": {"electrons_per_atom": 6.3, "centre_eV": -2.0, "lower_mark_eV": -5.3, "upper_mark_eV": -0.5}, "Si 3p": {"electrons_per_atom": 2.8, "centre_eV": -5.38, "lower_mark_eV": -10.5, "upper_mark_eV": -1.8}}, "states_at_the_fermi_level_per_eV_per_atom": 0.4, "mean_states_per_eV_per_atom_in_ranges_from_the_fermi_level": {"−1.5 to 0 eV": 0.88, "−0.3 to 0 eV": 0.44, "0 to 0.3 eV": 0.29, "0 to 1.5 eV": 0.42}, "shares_at_the_fermi_level_percent": {"Mn 3d": 78, "Si 3p": 10, "the rest": 12}, "states_at_the_fermi_level_per_eV_per_atom_of_its_element": {"Mn 3d": 0.73, "Si 3p": 0.069}}, "ground_state": {"method": "r²SCAN", "program": "our DFT code", "energy_above_hull_meV_per_atom": 92, "magnetic_order": "ferromagnetic", "kind_of_order_is_decided_in_this_method": false}, "notes_on_the_results": {"notes": ["Within 1.5 eV of the Fermi level the density of states, per eV and atom and averaged over about 0.1 eV, is highest (1.17) at −0.90 eV. It stays above half of that from −2.33 to −0.33 eV. Within 1.5 eV of the Fermi level it is lowest (0.059) at +0.80 eV.", "The remaining notes are on the crystal's structure and ground state.", "The magnetic order is undecided, since the lowest states are too close to rank with confidence."]}, "run_times": {"this_property": ["Our DFT code, r²SCAN single point with density of states (7 atoms, 12×12×12 k-mesh, 23×23×23 k-mesh for the density of states, spin-polarised): 55 s on 16 vCPUs (AMD EPYC)."]}}